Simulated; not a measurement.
{"formula": "In2SbP", "space_group": "P-4m2", "property": "electronic permittivity and Born charges", "method": {"name": "HSE06 perturbation theory, with the ions held, on the structure from r²SCAN+rVV10", "program": "dft", "known_error": "In our tests of HSE06 on 19 crystals without moments, the electronic permittivity was typically 2% from the measured one, and at worst 35% too low."}, "notes": ["The indices and the reflectance, at normal incidence, hold well below the gap and above the vibrations, and the polarisability is by Clausius and Mossotti's relation. A single permittivity is a mean over directions, and the single index and the reflectance follow from the mean electronic permittivity. The principal indices are listed lowest first, and the birefringence is their spread.", "Tensors have x along a and y in the plane of a and b, and a Born tensor is that of the atom at its site's listed position, with a row for each direction of the field.", "The structure's stability wasn't tested in HSE06."], "caution": "Some of these results are doubtful; see the notes after them.", "structure": {"cell": {"a": 4.38, "c": 6.221}, "sites": [["In", "2g", 0, 0.5, 0.2748], ["Sb", "1a", 0, 0, 0], ["P", "1c", 0.5, 0.5, 0.5]], "relaxed_in": "r²SCAN+rVV10", "starting_structure": "a calculated one from the Open Quantum Materials Database"}, "values": {"electronic_permittivity": 11.9, "refractive_index": 3.45, "principal_refractive_indices": [3.444, 3.456, 3.456], "birefringence": 0.012, "reflectance_below_the_gap": 0.303, "electronic_polarisability_Å3_per_formula_unit": 22.3, "electronic_permittivity_tensor": [[11.9, 0, 0], [0, 11.9, 0], [0, 0, 11.9]], "born_charges_e": [{"site": "In", "mean": 2.49, "tensor": [[2.59, 0, 0], [0, 2.38, 0], [0, 0, 2.5]]}, {"site": "Sb", "mean": -2.07, "tensor": [[-1.83, 0, 0], [0, -1.83, 0], [0, 0, -2.54]]}, {"site": "P", "mean": -2.91, "tensor": [[-3.14, 0, 0], [0, -3.14, 0], [0, 0, -2.45]]}]}, "ground_state": {"method": "r²SCAN+rVV10", "program": "dft", "energy_above_hull_meV_per_atom": 51, "magnetic_order": "none"}, "notes_on_the_results": {"notes": ["The field's first k-mesh was too coarse, so HSE06's response is from a finer one.", "Where the gap without exact exchange is narrow or closed, as it is here, HSE06's electronic permittivity can be far off.", "Spin–orbit coupling closes the gap in r²SCAN+rVV10, so these values, which leave it out, may be far off.", "The remaining notes are on the crystal's structure and ground state.", "In r²SCAN+rVV10, a gap as narrow as this crystal's is often half the real one, or less."]}, "run_times": {"this_property": ["HSE06 single point (4 atoms, 64 k-points): 8 s on 16 vCPUs (AMD EPYC).", "HSE06 DFPT permittivity and Born charges with their ground state (4 atoms, 64 k-points): 2.8 min on 16 vCPUs (AMD EPYC).", "HSE06 DFPT permittivity and Born charges with their ground state (4 atoms, 256 k-points, 1,152-point non-uniform k-mesh for the field's response in a reduced basis, 3×3×3 k-mesh for the exact exchange in that response): 8.1 min on 32 vCPUs (AMD EPYC).", "Together these used 5.1 vCPU-hours."]}}